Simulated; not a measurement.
{"formula": "CsNaHgCl4", "space_group": "P2_1/m", "property": "electric field gradients and quadrupole couplings", "method": {"name": "r²SCAN+rVV10", "program": "dft", "known_error": "These runs use's own PAW data, which differ from the ground state's."}, "notes": ["The gradients are for atoms at rest. Vzz is the tensor's principal value of largest size. A coupling is the size of eQVzz/h, for the isotope's tabulated quadrupole moment Q (Stone, IAEA, INDC(NDS)-0833, 2021). A site's number counts its element's sites in the structure's order.", "Spin–orbit coupling is left out, which can move the gradients at and beside Hg. In our tests it moved some heavy elements' by next to nothing, and Bi's in Bi₂Se₃ by over half.", "We haven't compared a gradient at Hg with measurement, so the known error doesn't cover it.", "The remaining notes are on the crystal's structure and ground state.", "The gap of a halide in r²SCAN+rVV10 is typically 25 to 35% too narrow, by our tests."], "caution": "Some of these results are doubtful; see the notes after them.", "structure": {"cell": {"a": 6.581, "b": 7.22, "c": 9.283, "beta": 105.16}, "sites": [["Cs", "2e", 0.2262, 0.25, 0.0526], ["Na", "2e", 0.1363, 0.25, 0.5081], ["Hg", "2e", 0.7337, 0.25, 0.6737], ["Cl", "2e", 0.5041, 0.25, 0.4234], ["Cl", "2e", 0.6673, 0.25, 0.9213], ["Cl", "4f", 0.0332, 0.003, 0.7089]], "relaxed_in": "r²SCAN+rVV10", "starting_structure": "a calculated one from the Alexandria database"}, "values": {"sites": {"Cs": {"Vzz_1e21_V_per_m2": -3.69, "asymmetry": 0.18, "isotope": "133Cs", "quadrupole_coupling_size_MHz": 0.306, "highest_NQR_line_MHz": 0.065}, "Na": {"Vzz_1e21_V_per_m2": 0.72, "asymmetry": 0.51, "isotope": "23Na", "quadrupole_coupling_size_MHz": 1.82, "highest_NQR_line_MHz": 0.946}, "Hg": {"Vzz_1e21_V_per_m2": -21.1, "asymmetry": 0.86, "Vzz_axis": "at 15° to its shortest bond (to Cl)", "isotope": "201Hg", "quadrupole_coupling_size_MHz": 198, "highest_NQR_line_MHz": 110}, "Cl1": {"Vzz_1e21_V_per_m2": 18.1, "asymmetry": 0.1, "isotope": "35Cl", "quadrupole_coupling_size_MHz": 35.8, "highest_NQR_line_MHz": 17.9}, "Cl2": {"Vzz_1e21_V_per_m2": 16.1, "asymmetry": 0.07, "isotope": "35Cl", "quadrupole_coupling_size_MHz": 31.8, "highest_NQR_line_MHz": 15.9}, "Cl3": {"Vzz_1e21_V_per_m2": 9.19, "asymmetry": 0.11, "isotope": "35Cl", "quadrupole_coupling_size_MHz": 18.2, "highest_NQR_line_MHz": 9.1}}}, "ground_state": {"method": "r²SCAN+rVV10", "program": "dft", "energy_above_hull_meV_per_atom": 64, "magnetic_order": "none"}, "notes_on_the_results": {"notes": ["Where the asymmetry is near 1, Vzz's sign and axis say little."]}, "run_times": {"this_property": ["r²SCAN+rVV10 single point with electric field gradients (14 atoms, 90 k-points): 47 s on 4 vCPUs (Intel Xeon)."]}}